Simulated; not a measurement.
{"formula": "TiPdPb", "space_group": "F-43m", "property": "relaxed structure and formation energy", "method": {"name": "r²SCAN", "program": "dft", "known_error": "On alloys and other crystals with few anions or none in our tests, it missed measured formation enthalpies by 0.05 eV per atom and volumes by 1.5% on average. Its competing phases and elements may have used any of our builds. Put on one zero, their energies agreed within 0.13 meV per atom in nine of ten, but about one magnetic run in fifty ended in another state."}, "notes": ["A learned potential took the relaxation's first steps, and DFT finished it. No distortion of lower symmetry was looked for, except any that an order of spins or orbitals brings, so the crystal may be unstable against one.", "The values with spin–orbit coupling rest on a further run, with no atom moved. All the others leave it out.", "The hull is built from a list of measured and predicted phases of these elements, in the same method. Most of those were relaxed by a learned potential and then loosely by DFT, which in a few left the potential's cell as it was.", "In our tests the cohesive energies of 22 transition metals missed by 0.4 eV per atom on average, and a compound carries its elements' errors in proportion.", "Without spin–orbit coupling, which lowers free atoms of Tl, Pb, Bi and Po, the cohesive energy is too high.", "The formation energy is relative to ω-Ti (lower in r²SCAN than its usual form), fcc Pd (ferromagnetic in r²SCAN, unlike the real metal; the moments lower that metal by about 10 meV per Pd atom) and fcc Pb.", "Without spin–orbit coupling, the gap in r²SCAN of a compound of Pb, Bi or Po can be far wider than the real one, as it is in PbTe and Bi₂Te₃."], "caution": "Some of these results are doubtful; see the notes after them.", "values": {"formation_energy_eV_per_atom": -0.381, "energy_above_hull_meV_per_atom": 0, "cohesive_energy_eV_per_atom": 4.25, "band_gap_eV": 0.44, "gap_is_direct": false, "least_direct_gap_eV": 1.16, "density_g_per_cm3": 9.75, "volume_Å3_per_atom": 20.53, "magnetic_order": "none", "formation_energy_with_spin_orbit_eV_per_atom": -0.377, "band_gap_with_spin_orbit_eV": 0.42, "least_direct_gap_with_spin_orbit_eV": 1.11, "dimensions_of_bonding": 3, "is_polar": false, "nearest_neighbours_Å": {"Pd–Pb": 2.71, "Ti–Pd": 2.71}, "neighbours": {"Ti": "4 Pd at 2.71 Å and 6 Pb at 3.13 Å", "Pd": "4 Pb at 2.71 Å and 4 Ti at 2.71 Å", "Pb": "4 Pd at 2.71 Å and 6 Ti at 3.13 Å"}, "lowest_mixture_of_other_formulas": [{"formula": "Ti2Pd3", "space_group": "Cmcm", "share_of_atoms": 0.556, "formation_energy_eV_per_atom": -0.616, "structure_is_from": "the Materials Project"}, {"formula": "Pb", "share_of_atoms": 0.241}, {"formula": "Ti6Pb5", "space_group": "P6_3/mmc", "share_of_atoms": 0.204, "formation_energy_eV_per_atom": -0.138, "structure_is_by_analogy": true}], "energy_above_that_mixture_meV_per_atom": -11}, "structure": {"cell": {"a": 6.268}, "sites": [["Ti", "4a", 0, 0, 0], ["Pd", "4c", 0.25, 0.25, 0.25], ["Pb", "4b", 0.5, 0.5, 0.5]], "relaxed_in": "r²SCAN", "before_relaxation": {"source": "a calculated one from the Alexandria database", "space_group": "F-43m", "cell": {"a": 6.312}, "sites": [["Ti", "4a", 0, 0, 0], ["Pd", "4c", 0.25, 0.25, 0.25], ["Pb", "4b", 0.5, 0.5, 0.5]]}}, "notes_on_the_results": {"notes": ["With a gap as narrow as this crystal's, r²SCAN can put the wrong valley lowest, as it does in Ge.", "Learned potentials relaxed some other structures of this formula and put them higher, and DFT didn't calculate them. The nearest is in space group P6_3/mmc, and is estimated to lie about 100 meV per atom higher.", "The relaxed crystal is itself among the listed phases, one built by analogy with a form of TiPdSn.", "No moments survive from a start with parallel spins.", "The band gap is indirect, from Γ to X. The least direct gap lies at a point near k = (0.17, 0.17, 0). Here k is in the reciprocal axes of the conventional cell."]}, "run_times": {"relaxation_and_ground_state": ["The learned potential PET-MAD, first guess at the structure, which DFT may not use (3 atoms): 12 s on 4 vCPUs (AMD EPYC).", "r²SCAN single point, 4 runs (3 atoms): from 3 s (6×6×6 k-mesh) to 4 s (9×9×9 k-mesh) on 4 vCPUs, summing to 15 s.", "r²SCAN relaxation (3 atoms, 7×7×7 k-mesh, 4 steps): 5 s on 4 vCPUs (Intel Xeon).", "r²SCAN single point with band energies, 2 runs (3 atoms, 7×7×7 k-mesh): 3 s (bands at 12 k-points) and 6 s (bands at 73 k-points) on 4 vCPUs.", "r²SCAN+SOC single point with band energies (3 atoms, 6×6×6 k-mesh, bands at 10 k-points): 5 s on 4 vCPUs (Intel Xeon).", "Together these used 3.1 vCPU-minutes."]}}